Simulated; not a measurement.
{"conductor": "WSi2 (C11b)", "boundary": "(118)[1-10] symmetric tilt boundary", "disorientation_deg": 47, "series": ["The resistance of grain boundaries in WSi2 (C11b): symmetric tilt about [1-10]", "The resistance of the (118)[1-10] symmetric tilt boundary in C11b conductors"], "method": "Landauer transmission at zero bias between two semi-infinite perfect crystals, from plane-wave PAW DFT in our DFT code, in r²SCAN, PBEsol, LAK (the meta-GGA of Lebeda, Aschebrock and Kümmel) and PBEsol+SOC (with spin–orbit coupling), all on one structure. The junction's potential comes from a slab of 230 atoms, with about 25 Å or more of each crystal, k-points that span 38 Å or more, a Gaussian smearing of 0.1 eV and no search for lower electronic states. In r²SCAN, PBEsol and PBEsol+SOC the program then solved that slab again with Fermi–Dirac occupations at 300 K, on k-points that it chose for an error of 1% in the resistance (512 inequivalent ones in r²SCAN, where the table of runs counts the first run's). Each crystal's potential comes from a bulk run of its own. The plane waves fade out smoothly around 330 eV in r²SCAN, 330 eV in PBEsol, 570 eV in LAK and 330 eV in PBEsol+SOC. The conductance per area, G, is averaged over the electrons' energies at 300 K, with the atoms at rest, and is summed over 1,249 inequivalent k-points in r²SCAN, which the program refined. With G₁ and G₂ the perfect crystals' ballistic conductances, the specific resistance is 1/G − (1/G₁ + 1/G₂)/2, a formula that takes the arriving electrons' directions to be randomised. 1 fΩ m² is 10⁻¹⁵ Ω m². In LAK we left out the program's second self-consistent run, at 300 K and on refined k-points.", "structure_found_by": "The clean boundary is flat, ordered and at 0 K. 871 trials on interatomic potentials, ranked by the learned potential PET-MAD, proposed its forms, at the crystal's own composition. r²SCAN relaxed the best in a periodic bicrystal, whose boundaries are about 13 Å apart, and this is the lowest that ended soundly, or the simplest that ties with it. It was then set between two perfect crystals at r²SCAN's lattice, which were held at the offset of that bicrystal's grains, and r²SCAN relaxed the 19 Å between them again, in a slab with about 7 Å or more of each.", "tests": "On 15 ordered grain boundaries in 11 conductors, 25 Å of each crystal in the slab changed the resistance by at most 0.5%. Relaxing a region about 10 Å thicker around each of those boundaries changed its resistance by at most 2%. As a second code, SIESTA with TBtrans repeated 200 of our smaller ordered boundaries in PBEsol, on the same structures and by the same formula. Of those, 95 had a guest, and 183 were drawn at random. It gave no result on 2 more. Our DFT code's whole resistance differed from SIESTA's by a median 1.3%, and by at most 20%.", "lab_check": "We found no usable measurement of the resistance of a boundary or fault in such a compound. On elemental metals' clean boundaries this method missed its lab check, as in earlier studies, since real polycrystals resisted up to several times as much.", "doubts": ["Some of these results are doubtful; see the notes after them."], "results": {"r²SCAN": {"specific_resistance_fOhm_m2": 10.5, "conductance_per_fOhm_m2": 0.05821, "perfect_crystal's_ballistic_conductance_per_fOhm_m2": 0.15, "percent_of_channels_reflected": 61.3, "program's_estimate_of_the_k_sum's_error_in_the_conductance_percent": 0.7}, "PBEsol": {"specific_resistance_fOhm_m2": 9.64, "conductance_per_fOhm_m2": 0.06368, "perfect_crystal's_ballistic_conductance_per_fOhm_m2": 0.165, "percent_of_channels_reflected": 61.4, "program's_estimate_of_the_k_sum's_error_in_the_conductance_percent": 0.7}, "LAK": {"specific_resistance_fOhm_m2": 12.0, "conductance_per_fOhm_m2": 0.05252, "perfect_crystal's_ballistic_conductance_per_fOhm_m2": 0.142, "percent_of_channels_reflected": 62.9, "program's_estimate_of_the_k_sum's_error_in_the_conductance_percent": 1.0}, "PBEsol+SOC": {"specific_resistance_fOhm_m2": 9.88, "conductance_per_fOhm_m2": 0.0623, "perfect_crystal's_ballistic_conductance_per_fOhm_m2": 0.162, "percent_of_channels_reflected": 61.5, "program's_estimate_of_the_k_sum's_error_in_the_conductance_percent": 0.8}}, "range_across_methods_as_percent_of_their_mean": 22.3, "resistivity_that_one_such_boundary_across_a_line_every_10_nm_would_add_uOhm_cm": {"r²SCAN": 105, "PBEsol": 96.4, "LAK": 120, "PBEsol+SOC": 98.8}, "copper_calculated_likewise": {"boundary": "Σ5 (210)[001] symmetric tilt boundary", "specific_resistance_fOhm_m2": {"r²SCAN": 0.142, "PBEsol": 0.14, "LAK": 0.146}, "this_boundary's_over_that": {"r²SCAN": 74, "PBEsol": 69, "LAK": 82}}, "the_boundary": {"about": "In r²SCAN, for the clean boundary in the periodic bicrystal. A bond joins unlike atoms within 3.27 Å. An atom is disturbed if its neighbours lie, as a root mean square, over a tenth of the shortest bond from their places in either grain.", "lattice_constants_A": [3.212, 3.212, 7.804], "energy_J_m2": 2.327, "excess_volume_A3_per_A2": 0.34, "repeat's_area_A2": 44.9, "the_boundary's_plane_is": "no mirror or glide plane", "disturbed_atoms_per_nm2": 35.6, "net_bonds_missing_per_nm2": 15.6, "shortest_distances_A": {"bicrystal": {"Si–Si": 2.39, "Si–W": 2.37, "W–W": 3.09}, "bulk": {"Si–Si": 2.58, "Si–W": 2.61, "W–W": 3.21}}}, "its_electrons": {"method": "r²SCAN", "percent_reflected_at_0.15_eV_below_the_Fermi_level_at_it_and_0.15_eV_above": [66, 61, 59], "least_and_most_Bader_charge_e": {"between_the_crystals": {"Si": [-0.11, -0.01], "W": [0.01, 0.15]}, "in_the_lower_crystal": {"Si": -0.04, "W": 0.08}}}, "structure": {"repeat_in_the_plane_A": [[4.5419, 0.0, 0.0], [-2.2709, 9.8863, 0.0]], "lower_crystal": {"fills_the_heights_below_A": 3.422, "vectors_A": [[-4.5419, 0.0, 0.0], [-2.2709, -9.8863, 0.0], [2.2709, 2.0866, 0.8963]], "atoms_A": [["W", 0.606, 2.619, 4.174], ["Si", 0.606, 1.588, 6.575], ["Si", 0.606, 0.57, 8.944]]}, "atoms_between_A": [["Si", 0.606, 7.817, 3.57], ["Si", 0.604, 5.209, 3.889], ["W", 0.606, 2.619, 4.179], ["Si", 0.608, 0.019, 4.466], ["Si", -1.665, 7.298, 4.788], ["W", 2.873, 4.699, 5.075], ["Si", 2.879, 2.102, 5.361], ["Si", 0.611, 9.383, 5.681], ["W", 0.605, 6.785, 5.974], ["Si", 0.601, 4.194, 6.271], ["Si", 0.611, 1.583, 6.581], ["W", -1.657, 8.869, 6.861], ["Si", 2.869, 6.272, 7.167], ["Si", 2.866, 3.66, 7.472], ["W", 2.89, 1.065, 7.739], ["Si", 0.617, 8.346, 8.065], ["Si", 0.573, 5.752, 8.397], ["W", 0.592, 3.162, 8.693], ["Si", 0.637, 0.56, 8.956], ["Si", -1.658, 7.865, 9.28], ["W", 2.834, 5.228, 9.527], ["Si", 2.868, 2.647, 9.843], ["Si", 2.942, 0.042, 10.142], ["W", 0.619, 7.326, 10.474], ["Si", 0.484, 4.838, 10.858], ["Si", 0.647, 2.054, 11.063], ["W", -1.556, 9.398, 11.328], ["Si", 2.866, 6.828, 11.591], ["Si", 2.564, 4.15, 11.949], ["W", 2.9, 1.612, 12.173], ["Si", 0.873, 8.991, 12.527], ["Si", -0.235, 3.151, 13.307], ["W", -0.525, 5.682, 13.476], ["Si", -1.032, 8.169, 13.705], ["Si", 1.544, 1.007, 14.11], ["W", 1.818, 3.649, 14.426], ["Si", 1.719, 6.188, 14.582], ["Si", 1.517, 8.877, 14.96], ["W", 3.922, 1.561, 15.299], ["Si", -0.481, 4.157, 15.591], ["Si", -0.594, 6.738, 15.843], ["W", -0.687, 9.33, 16.134], ["Si", 1.649, 2.055, 16.456], ["Si", 1.72, 4.69, 16.76], ["W", 1.666, 7.261, 17.037], ["Si", 1.619, 9.864, 17.337], ["Si", 3.938, 2.568, 17.661], ["W", -0.583, 5.172, 17.969], ["Si", -0.611, 7.76, 18.236], ["Si", 1.645, 0.487, 18.552], ["W", 1.672, 3.088, 18.855], ["Si", 1.676, 5.684, 19.139], ["Si", 1.662, 8.291, 19.446], ["W", 3.926, 0.997, 19.749], ["Si", -0.601, 3.598, 20.039], ["Si", -0.6, 6.208, 20.356], ["W", -0.609, 8.803, 20.636], ["Si", 1.66, 1.514, 20.929], ["Si", 1.667, 4.121, 21.253], ["W", 1.668, 6.721, 21.537], ["Si", 1.664, 9.311, 21.829], ["Si", 3.934, 2.033, 22.15]], "upper_crystal": {"fills_the_heights_above_A": 22.294, "vectors_A": [[4.5419, 0.0, 0.0], [2.2709, 9.8863, 0.0], [-2.2709, -2.0866, 0.8963]], "atoms_A": [["W", 1.665, 7.267, 17.061], ["Si", 1.665, 8.299, 19.462], ["Si", 1.665, 9.316, 21.83]]}}, "notes_on_the_results": {"doubts": ["In r²SCAN, PBEsol, LAK and PBEsol+SOC: a crystal has few channels. ", "In PBEsol+SOC: the program didn't reach its target for the k-points.", "In the transmission's longer slab r²SCAN leaves a force of 0.19 eV/Å on a relaxed atom."]}, "run_times": ["r²SCAN relaxation between two leads, in our DFT code (108 atoms): 15 s on one H200.", "r²SCAN transmission in our DFT code (230 atoms): 3,007 s on one H200.", "PBEsol transmission in our DFT code (230 atoms): 4,465 s on one H200.", "LAK transmission in our DFT code, 2 runs (230 atoms): 315 to 556 s each on one H200.", "PBEsol+SOC transmission in our DFT code (230 atoms): 5,336 s on one H200."]}